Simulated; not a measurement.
{"formula": "CaCuF4", "space_group": "I4/mcm", "property": "dielectric response", "method": {"name": "PBEsol+U (U = 7 eV on Cu) perturbation theory, at 0 K, in its magnetic order", "program": "dft", "known_error": "In our tests of PBEsol on magnetic insulators, nearly all with a U, the electronic permittivity was typically 17% above the measured one (17 crystals, whose mean errors ran from 5 to 40%), and the static one typically 15% off, mostly too high, and at worst by about 43% (19, many measured at room temperature)."}, "notes": ["The indices and the reflectance, at normal incidence, hold well below the gap and above the vibrations, and the polarisability is by Clausius and Mossotti's relation. A single permittivity is a mean over directions, and the single index and the reflectance follow from the mean electronic permittivity. The principal indices are listed lowest first, and the birefringence is their spread.", "Tensors have x along a and y in the plane of a and b, and a Born tensor is that of the atom at its site's listed position, with a row for each direction of the field.", "The listed frequencies are harmonic, at Γ and transverse, with each degenerate set given once. Stability away from Γ wasn't calculated.", "The remaining notes are on the crystal's structure and ground state.", "r²SCAN can choose the wrong magnetic order, or give one to a crystal that really has none."], "caution": "The crystal's structure or ground state is in some doubt; see the notes after the results.", "values": {"static_permittivity": 7.52, "electronic_permittivity": 2.55, "ionic_permittivity": 4.97, "refractive_index": 1.6, "principal_refractive_indices": [1.583, 1.583, 1.623], "birefringence": 0.04, "reflectance_below_the_gap": 0.053, "electronic_polarisability_Å3_per_formula_unit": 6.04, "static_permittivity_tensor": [[7.91, 0, 0], [0, 7.91, 0], [0, 0, 6.73]], "electronic_permittivity_tensor": [[2.5, 0, 0], [0, 2.5, 0], [0, 0, 2.63]], "born_charges_e": [{"site": "Ca", "mean": 2.47, "tensor": [[2.48, 0, 0], [0, 2.48, 0], [0, 0, 2.46]]}, {"site": "Cu", "mean": 2.0, "tensor": [[1.88, 0.36, 0], [0.36, 1.88, 0], [0, 0, 2.24]]}, {"site": "F", "mean": -1.12, "tensor": [[-1.09, -0.03, -0.25], [-0.03, -1.09, -0.25], [-0.24, -0.24, -1.17]]}], "infrared_active_frequencies_cm-1": [103, 172, 189, 240, 270, 313, 450, 463], "permittivity_that_each_adds": [1.21, 0.49, 0.67, 0.62, 0.55, 0.86, 0.32, 0.25], "other_optical_frequencies_cm-1": [95, 97, 175, 192, 196, 238, 243, 248, 258, 267, 304, 336, 385, 458, 490, 498], "highest_polar_longitudinal_frequency_cm-1": 551}, "structure": {"cell": {"a": 5.388, "c": 10.294}, "sites": [["Ca", "4a", 0, 0, 0.25], ["Cu", "4d", 0, 0.5, 0], ["F", "16l", 0.1787, 0.6787, 0.1278]], "relaxed_in": "r²SCAN", "starting_structure": "a measured one from the Crystallography Open Database"}, "ground_state": {"method": "r²SCAN", "program": "dft", "energy_above_hull_meV_per_atom": 0, "magnetic_order": "antiferromagnetic"}, "notes_on_the_results": {"notes": ["Perturbation theory here doesn't take r²SCAN with spin, so the crystal was relaxed again in PBEsol+U, with a U of 7 eV on Cu. These results are for that crystal, and the structure that is given is the one from which it began. The new cell is 0.5% smaller, and its gap on the k-mesh is 3.55 eV.", "Of the 4.97 that the ions add to the mean permittivity, 1.21 comes from the vibration at 103 cm⁻¹ (kinetic energy 79% Cu and 19% F), 0.86 from that at 313 cm⁻¹ (78% F and 18% Ca) and 0.67 from that at 189 cm⁻¹ (54% Ca, 24% Cu and 22% F). The polar vibrations' mean frequency, weighted by what each adds and taken over inverse squares, is 166 cm⁻¹.", "The lowest optical vibration's kinetic energy is 54% F and 46% Cu, and the highest one's 100% F.", "The structure's symmetry forbids piezoelectricity.", "The remaining notes are on the crystal's structure and ground state.", "Without a U, the gap in r²SCAN of a compound with moments on an open d shell can be several times too narrow."]}, "run_times": {"this_property": ["PBEsol+U single point, 5 runs (24 atoms, spin-polarised): from 4 s (16 k-points, light settings) to 28 s (128 k-points) on 4 vCPUs (AMD EPYC), summing to 59 s.", "PBEsol+U search for the lowest filling of the orbitals, 2 runs (24 atoms, 8 k-points, spin-polarised, light settings): 3 to 13 s each on 4 vCPUs (AMD EPYC).", "PBEsol+U relaxation (24 atoms, 36 k-points, spin-polarised, 5 steps): 13 s on 16 vCPUs (AMD EPYC).", "PBEsol+U single point with band energies, 2 runs (24 atoms, 128 k-points, spin-polarised): 7 s (bands at 13 k-points) and 10 s (bands at 43 k-points) on 16 vCPUs (AMD EPYC).", "PBEsol+U DFPT Γ-point phonons, permittivity and Born charges with their ground state (24 atoms, 36 k-points, spin-polarised): 11 min on 16 vCPUs (AMD EPYC).", "Together these used 3.1 vCPU-hours."]}}